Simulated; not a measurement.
{"fragment": "Me-amd", "formula": "C4H9N2", "covered_by": "N*, 12 in the cell, or 8.2 a nm²", "abbreviations": {"Me-amd": "N,N'-dimethylacetamidinate, C4H9N2"}, "face": "θ-CuAl₂(001)", "about": "Part of a network of reactions for the thermal atomic layer deposition of CuAl2 on itself. The slab was cut from the crystal at rev-vdW-DF2's lattice (a = 6.044, c = 4.870 Å), and is 7.1 Å thick, with its lowest 55% of atoms held and Al outermost. In rev-vdW-DF2 it had the lowest surface energy of 29 endings of 9 low-index faces that aren't polar, each in its smallest cell, at chemical potentials midway between those of the film's equilibria with its two neighbouring solids. In rev-vdW-DF2's tests of this slab with Cl, CO and an adatom, a finer k-mesh than the energies' moved an energy of adsorption by up to 0.07 eV (5.8%), a wider cell (where the site was the same) by 0.02 eV (1.8%), and more held layers by 0.10 eV (8.0%), where the percentages are of those energies' mean size. The film is taken to be this form of the crystal, though it may grow in another, or be amorphous.", "method": "Plane-wave PAW DFT in our DFT code. rev-vdW-DF2 made the structures and vibrations, from starts that learned potentials proposed, and r²SCAN+rVV10, optB88-vdW and RPBE are single points on those structures. optB88-vdW is close kin to rev-vdW-DF2, so their agreement shows little. RPBE has no dispersion, so it binds large fragments too weakly, to the slab and to each other. A star marks what is adsorbed. Energies are electronic, with no zero-point energy unless they say so. PET-MAD ran with D3 dispersion. The slab is Al64Cu24, with its lowest 48 atoms held, in a cell of 1.46 nm² by 25 Å, with a dipole correction. Its k-mesh is 3×3 for structures and 3×3 for energies, which are extrapolated from a Gaussian smearing of 0.2 eV. Each energy had a search for lower electronic states. rev-vdW-DF2's also tested for a magnet, and the other methods have spin only where it found one. In a bond or a structure the slab's atoms are marked (s) and the layer's (l), and z is from the slab's highest atom under the layer alone. Atoms count as bonded within 1.22 times the sum of their covalent radii plus 0.1 Å, and hollows of different stacking aren't told apart. Wavenumbers are with the slab held still, so by the reduced mass the stretch of a bond to one of its atoms is too low, by up to about half where that atom is much the lighter. The layer is held still too, so the stretch of a heavy atom's bond to one of its light atoms can be several times too low. The layer's copies are spectators, and whatever the equation names is added to them. Every structure has that same count, which stay whole on the slab but are arranged anew, and its energy is taken against the layer alone, as its own search arranged it, which needn't be the lowest way. What is added can squeeze the spectators into the rest of a small cell, which can cost more than on a wide face at this coverage. Only a metal atom that is added, bare or in a complex, may bond to spectators, and not if one of its ligands is their like. Any other bond to one counts as another species, and so as another step. Whether such a layer would form, or last at a process's temperature, isn't tested here.", "the_layer_alone_in_rev-vdW-DF2": {"copies_by_their_bonds": {"N to 3 Al": 8, "N to 3 Al and 1 Cu": 4}, "it_rebuilds_the_face": "It moves atoms of the slab by up to about 1.5 Å."}, "known_errors": ["Against 9 binding energies of H, O and small molecules on Ru, Rh and Ir, derived from measurements, the mean absolute error was 0.33 eV (29% of the mean size) in rev-vdW-DF2, 0.49 (43%) in r²SCAN+rVV10, 0.33 (29%) in optB88-vdW and 0.29 (25%) in RPBE. In rev-vdW-DF2, all of them were too strong. RPBE's error is mostly that of NH₃ and two alkanes, which it binds too weakly or not at all. In rev-vdW-DF2, 7 differences between them of over 0.2 eV (0.61 on average) were 25% off, and 100% had the right sign. So rev-vdW-DF2 missed our pass mark (0.2 eV and 25%, with differences under 50% off and 85% right in sign). Trends between faces are barely tested. No measured case had a halogen, a precursor or a large ligand, or was on Mo or a compound.", "That check is of clean faces. Among spectators only two values were checked, water's binding among O on Ru and CO's barrier to burning among O on Rh (with 0.44 of a layer, against the measured 0.5), and the mean absolute error was 0.18 eV (20% of the mean size) in rev-vdW-DF2, 0.33 (37%) in r²SCAN+rVV10, 0.18 (21%) in optB88-vdW and 0.27 (30%) in RPBE. These are too few for a pass.", "A lower arrangement may exist. A fragment that is no step's reactant has seldom had such a start.", "Of 161 random states and tops on covered faces, a search twice as long from another seed found one lower by over 0.1 eV for 29 (18%), by 1.12 eV at most, and only a higher one for 25. It found one for 1 of the 2 that had none.", "In 14 random cases with no spin in the narrower cells, VASP's r²SCAN+rVV10 gave the saddles' heights over their two ends within 0.008 eV of this program's on average (1.0% of their mean size), and 0.04 eV at worst."], "search": "The learned potential PET-MAD relaxed 56 starts, and then 32 changes to the lowest. Some were set aside, as two spectators came within bonding distance (6 starts); one of the slab's atoms left its site (1 start); it bonded to a spectator (1 start). Another learned potential relaxed the lowest again. DFT relaxed 4 of the proposed structures.", "reaction": "4 CH4(g) + 2 NH3(g) → Me-amd* + 6.5 H2(g)", "its_energy_eV": {"covered": {"rev-vdW-DF2": 2.48, "r²SCAN+rVV10": 3.0, "optB88-vdW": 2.22, "RPBE": 4.58, "range": "2.36 eV, 77% of their mean size (0.78 eV without RPBE)", "signs": "agree"}, "clean": {"rev-vdW-DF2": 2.38, "r²SCAN+rVV10": 2.89, "optB88-vdW": 2.18, "RPBE": 4.07}}, "rise_from_the_clean_face_eV": {"rev-vdW-DF2": 0.1, "r²SCAN+rVV10": 0.11, "optB88-vdW": 0.03, "RPBE": 0.51, "range": "0.48 eV, 256% of their mean size (0.08 eV without RPBE)", "signs": "too near zero to tell"}, "in_rev-vdW-DF2": {"bonded": "N to 1 Al (×2)", "bonded_on_the_clean_face": "N to 1 Al (×2)", "bonds_to_the_slab_Å": {"N5–Al(s)": [1.92], "N11–Al(s)": [1.98]}, "own_bonds_Å": {"C1–N5": 1.47, "N5–C6": 1.34, "C6–C7": 1.51, "C6–N11": 1.35, "N11–C12": 1.47}, "bader_charge_e": -0.91, "bader_charges_e": {"C1": 0.32, "N5": -1.35, "C6": 1.0, "C7": 0.01, "N11": -1.34, "C12": 0.3}, "work_function_eV": {"the_layer_alone": 4.26, "with_it": 3.51}, "to_the_nearest_spectators_Å": ["H15–N(l) 2.48", "H4–N(l) 2.49", "H15–N(l) 2.72"], "structure_Å": "C1 0.00 0.00 2.47; H2 0.04 -1.10 2.53; H3 -0.17 0.42 3.47; H4 0.99 0.34 2.13; N5 -1.00 0.49 1.51; C6 -2.28 0.53 1.91; C7 -2.70 -0.24 3.13; H8 -3.57 -0.87 2.89; H9 -3.00 0.43 3.95; H10 -1.91 -0.90 3.49; N11 -3.24 1.21 1.23; C12 -4.59 1.13 1.80; H13 -4.98 0.10 1.81; H14 -4.62 1.53 2.83; H15 -5.27 1.74 1.21; Al(s) -0.38 0.84 -0.28; Al(s) -3.21 2.44 -0.32; N(l) -4.57 3.78 -0.02; N(l) 1.54 0.96 -0.22; N(l) -7.66 2.35 0.05"}, "doubts": ["Some of these results are doubtful; see the notes after them."], "notes_on_the_results": {"doubts": ["Me-amd*, with the layer, moves an atom of the slab by about 1.46 Å, so it doesn't simply lie on the face as that was cut."]}, "run_times": ["a search for a fragment's layers with the learned potential PET-MAD (112 atoms): 2,345 s on 16 vCPUs (AMD EPYC).", "anneals by molecular dynamics, and relaxations with a learned potential, and not DFT (100 atoms): 89 s on one shared H100.", "relaxations with a learned potential, and not DFT, 2 runs (100 to 115 atoms): 1 to 2 s each on one shared H100.", "rev-vdW-DF2 relaxation of a slab in our DFT code, 9 runs (100 to 115 atoms): 64 to 466 s each on 16 vCPUs (AMD EPYC, Intel Xeon).", "rev-vdW-DF2 single point on a slab in our DFT code, with a search for lower electronic states, 4 runs (100 to 115 atoms): 45 to 1,477 s each on 16 vCPUs (AMD EPYC, Intel Xeon).", "a search for a fragment's poses with the learned potential PET-MAD (103 atoms): 965 s on 16 vCPUs (AMD EPYC).", "a search for a fragment's poses among spectators with the learned potential PET-MAD (115 atoms): 420 s on 16 vCPUs (AMD EPYC).", "r²SCAN+rVV10 single point on a slab in our DFT code, with a search for lower electronic states, 2 runs (100 to 115 atoms): 128 to 296 s each on 16 vCPUs (AMD EPYC).", "optB88-vdW single point on a slab in our DFT code, with a search for lower electronic states, 2 runs (100 to 115 atoms): 57 to 64 s each on 16 vCPUs (AMD EPYC).", "RPBE single point on a slab in our DFT code, with a search for lower electronic states, 2 runs (100 to 115 atoms): 45 to 136 s each on 16 vCPUs (AMD EPYC, Intel Xeon).", "rev-vdW-DF2 force constants of an adsorbate by finite differences in our DFT code, 3 runs (115 atoms): 1,405 to 1,997 s each on 16 vCPUs (AMD EPYC, Intel Xeon)."]}